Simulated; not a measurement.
{"material": "amorphous SiO₂/largely crystalline HfO₂ with an oxide layer of 75% Po and 25% Dy", "family": "dipole layers between amorphous silica and largely crystalline hafnia", "design": {"dopant": "Dy", "codopant": "Po", "share": 75}, "added_cations_1e14_per_cm2": {"Dy": 1.81, "Po": 5.44}, "method": "Learned potentials made this structure. NEP89 quenched the two films, and PET-MAD relaxed them, and then, with every mass set to 25 u, melted the middle of the stack at 5000 K, held it at 3200 K for 4.5 ps, cooled it to 1400 K in 9 ps and then to 100 K, and relaxed it. r²SCAN in our DFT code at 500 eV (PAW, Γ point, dipole correction) then relaxed it for up to 12 steps, towards 0.12 eV/Å. Atoms tagged 0 stayed where the potentials put them, and those tagged 2 moved as one body. The undoped stacks' and crystalline oxides' values were calculated beforehand in our DFT code, with the same PAW files. A threshold shift is the vacuum step of a blank, which is the same stack with a layer of HfO₂, less this stack's. The learned potential is poor for open 4f shells, so it melted Y in place of Dy, and only the DFT relaxation tells the two apart. There Dy is trivalent, with its 4f electrons held in the core, so their levels are left out of the gap.", "check_against_measurements": {"summary": "This method missed its check against measured shifts twice. At first, against the stack with no layer, only three of La, Al, Y, Mg and Sc had the right sign, where four were asked. The blank was brought in after that, and Ti, Ta, Sr and three lanthanides were tried, the last with Y standing in for them in the melt. Differences between layers were then 0.32 V off (root mean square), where 0.25 was allowed and predicting no change gives 0.44. Against the blank, ten of the 11 shifts were too negative, and two of the three measured as positive weren't reproduced. The most negative shift was about twice the largest reported for it, and for the four new elements with negative measured shifts, differences were no better than predicting none. So the check supports a large change's direction, and not its size. Most measured doses are unknown, and two values are inferred from abstracts. The other elements, and the gap, thickness and energy, are unchecked.", "properties": {"threshold shift": {"bar": "missed, with differences between layers 0.32 V off, where 0.25 was allowed and predicting no change gives 0.44, and two of three measured positive shifts not reproduced", "least_change_taken_as_resolved": "0.75 V"}}}, "limits": "There is no silicon channel, gate metal or fixed charge, and the layer was put at the interface by hand. The potentials have no explicit long-range electrostatics. PET-MAD's energies favour large dipoles more than r²SCAN's do, so it probably exaggerates differences between layers. The slab's free faces can set its gap. The melt's height is fixed by an assumed volume for each oxide, which the added thickness mostly repeats.", "caution": "Some of these results are doubtful; see the notes after them.", "zero_of_the_shifts": "The blank only adds HfO₂ to HfO₂, which should shift nothing, yet its vacuum step lies 0.26 ± 0.05 V from that of the stack with no layer, for an unknown cause. So the zero of these shifts is unsure by about that much, and those from the blank were mostly more negative than the measured ones.", "cells": 127, "threshold_shift_V": {"mean": -0.756, "standard_error": 0.068}, "added_thickness_angstrom": {"mean": 3.006, "standard_error": 0.022}, "slab_gap_r2SCAN_plus_HSE06_opening_eV": {"mean": 3.789, "standard_error": 0.065}, "energy_per_cation_from_crystalline_oxide_eV": {"mean": -0.126, "standard_error": 0.029}, "single_cells_shifts_V": [-0.88, -1.48, -1.31, -1.62, -1.45, 0.16, -0.66, -0.55, -0.64, -0.33, -0.83, -0.58, -0.77, -1.5, 0.09, 0.33, -1.77, -0.8, 0.53, -0.17, -0.81, -1.25, -0.16, 0.57, -0.44, 0.94, -0.6, -1.77, 0.77, 0.12, -0.96, -0.92, -0.78, 1.03, 0.0, -1.04, -1.49, -0.7, -1.01, -0.65, -0.26, -0.38, -1.46, -0.84, -2.11, 0.72, -0.08, -0.76, -1.13, -1.23, -1.43, -0.96, -0.69, 0.32, 0.56, -0.59, -2.46, -0.48, -0.03, -1.45, -0.67, -0.37, -1.67, -0.98, -1.93, 0.49, 0.27, -1.02, -1.19, -0.17, -0.5, -0.41, -0.53, -0.64, -0.77, -1.07, -0.26, -1.01, -2.37, -1.32, -0.9, -1.34, 0.5, -1.38, -1.15, -1.7, -0.4, -0.19, -0.91, -1.22, -0.91, -1.05, -2.28, -1.85, -0.66, -0.8, -1.59, -1.23, 0.05, -1.08, -0.2, -1.15, -0.61, -0.69, -0.81, -0.87, -2.08, -1.36, -2.25, -1.32, 0.35, -0.95, -0.98, 0.06, 0.16, -1.36, -0.86, -0.9, -1.25, -0.27, -1.76, -0.21, 1.58, -2.42, -0.24, -0.03, -1.27], "report": "Means over 127 cells, each ± its standard error. Learned potentials melted, quenched and relaxed them, and r²SCAN relaxed their middles further.\nLeft out: 1 because the gap was under 0.2 eV.\nThreshold shift from the blank: −0.76 ± 0.07 V. Single cells scatter by 0.77 V, with quartiles of −1.25, −0.81 and −0.26 V.\nThat is a dipole of −0.28 ± 0.02 D for each added cation, counted positive where the hafnia's side is positive.\nFrom the stack with no layer, the shift would be −0.50 ± 0.07 V. The check against measurements didn't settle which zero is better.\nFormal ionic charges on the same atoms, with no electronic screening, would give −7.07 ± 0.51 V from the blank.\nIn 4 of the cells, HSE06 at fixed atoms moves the shift by −0.07 ± 0.01 V. That isn't included.\nMeasured with Dy alone, in other stacks: about −0.25 V from a 1 nm cap, of which an unknown share reached the interface (Van Elshocht et al., Journal of Vacuum Science and Technology B 27, 209, 2009).\nNo measured shift was compared for Po.\nDy: effective coordination number 5.5, with Dy–O bonds of 2.27 Å. Of its oxygens, 33% also bind Si and 57% Hf. Its depths have a standard deviation of 1.9 Å.\nPo: effective coordination number 3.8, with Po–O bonds of 2.09 Å. Of its oxygens, 35% also bind Si and 53% Hf. Its depths have a standard deviation of 2.1 Å.\nAgainst the stack with no layer, Si–O–Si bridges change by −2.4 ± 0.2 a cell, and oxygens on just one Si by +5.0 ± 0.4. Against the blank, whose HfO₂ itself opens about two bridges, they change by −0.3 ± 0.2 and +0.9 ± 0.4.\nCells with an O–O bond: 1.\nThickness added to the stack with no layer: +3.01 ± 0.02 Å. The melt was held 2.98 Å taller, by an assumed 41.1 Å³ for each added cation with its oxygen, so this thickness mostly repeats an input.\nGap of the whole slab: 3.79 ± 0.07 eV, against 5.09 in the blank. It is r²SCAN's mean of 2.84 eV, plus the 0.95 eV that HSE06 adds in 4 of the cells.\nIn r²SCAN the highest filled state lies 93% on O, with 54% in the two unmelted outer layers. In r²SCAN the lowest empty state lies 47% on O, 47% on Po, with 2% in the two unmelted outer layers. A state's shares are as our DFT code divides it among the atoms, and another division would give other shares.\nEnergy to take in a cation from Dy₂O₃ (space group 206, relaxed in r²SCAN in VASP) and PoO₂ (space group 225, relaxed in r²SCAN in VASP): −0.13 ± 0.03 eV. It includes what the fast quench leaves in the glass.\nThe learned potential is poor for open 4f shells, so it melted Y in place of Dy, and only the DFT relaxation tells the two apart. There Dy is trivalent, with its 4f electrons held in the core, so their levels are left out of the gap.\nr²SCAN's root mean square force on the melted atoms was 0.43 eV/Å before it relaxed them. The largest force left in a cell has a median of 0.23 eV/Å, and is at most 2.10.", "notes_on_the_results": {"known_limit": "Where our DFT code holds a lanthanide's 4f shell in the core, it uses pslibrary's PAW files with an added f projector. That projector was set by agreement with VASP, so a repeat in VASP isn't wholly independent. "}, "run_times": ["melt and quench of 2 cells with the learned potential PET-MAD, 64 runs (167 atoms): 2,096 to 4,806 s each on 4 vCPUs (AMD EPYC, Intel Xeon).", "r²SCAN relaxation in our DFT code, 128 runs (167 atoms): 538 to 2,374 s each on 16 vCPUs (AMD EPYC, Intel Xeon).", "HSE06 single point in our DFT code, 4 runs (167 atoms): 766 to 1,958 s each on 16 vCPUs (AMD EPYC, Intel Xeon)."]}